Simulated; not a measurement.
{"formula": "GdAgGe", "space_group": "P-62m", "property": "sound speeds, the Debye temperature, and rough estimates of the thermal conductivity", "method": {"name": "Christoffel's equation for sound, starting from the crystal as relaxed in rVV10", "program": "VASP 6.6.1", "run_in": "rVV10", "by_quantity": ["Debye temperature, longitudinal speed of sound, transverse speed of sound: rVV10, from the elastic constants"], "in_general": "The elastic constants, from strained cells in the ground state's own method, give the speeds and the Debye temperature. Cahill's model gives the conductivity of a glass, and Slack's formula a rough one for the crystal, with no scattering calculated and the anharmonicity guessed from Poisson's ratio. In our test on 51 measured crystals, with r²SCAN's elastic constants, Slack's was typically off by a factor of 2.6, either way. The ground state's own program gives the stresses. Our own scripts fit the elastic constants to them, and apply the published formulas."}, "structure": {"cell": {"a": 7.281, "c": 4.277}, "sites": [["Gd", "3f", 0.4149, 0, 0], ["Ag", "3g", 0.7486, 0, 0.5], ["Ge", "1a", 0, 0, 0], ["Ge", "2d", "1/3", "2/3", 0.5]], "relaxed_in": "rVV10", "starting_structure": "a measured one from the Crystallography Open Database"}, "values": {"longitudinal_sound_speed_of_a_polycrystal_in_km/s": 3.99, "shear_sound_speed_of_a_polycrystal_in_km/s": 2.26, "Debye_mean_of_the_sound_speeds_in_km/s": 2.51, "highest_sound_speed_in_any_direction_in_km/s": 4.15, "lowest_sound_speed_in_any_direction_in_km/s": 2.01, "acoustic_impedance_of_a_polycrystal_in_MRayl": 34.2, "Debye_temperature_from_the_elastic_constants_in_K": 267, "least_lattice_thermal_conductivity_at_300_K_by_Cahill's_model_in_W/(m_K)": 0.58, "lattice_thermal_conductivity_at_300_K_by_Slack's_formula_in_W/(m_K)": null}, "notes_on_the_results": {"notes": ["Sound, from the elastic constants by VASP's rVV10: in a polycrystal 3.99 km/s lengthwise and 2.26 in shear, from a bulk modulus of 77.7 GPa, a shear modulus of 43.9 GPa and a density of 8.57 g/cm³. Its acoustic impedance is 34.2 MRayl.", "The three waves' speeds in km/s are 3.83, 2.53 and 2.18 along a; 3.87, 2.53 and 2.53 along c. Over all directions they range from 2.01 to 4.15.", "Debye temperature: 267 K, from a mean speed of 2.51 km/s, which is over the single crystal's directions and weights the slowest waves most.", "Cahill's model gives 0.58 W/(m K) at 300 K for the conductivity that its lattice would have as a glass, which is roughly the least that it could have.", "In rVV10 it is a metal, whose electrons carry and scatter heat, so Slack's estimate is left out."]}, "run_times": {"this_calculation": ["The learned potential PET-OMat, finite-difference Hessian to precondition DFT's relaxation, 5 runs (9 atoms): 8 to 10 s each on 4 vCPUs (Intel Xeon), summing to 45 s.", "VASP, rVV10 relaxation in a fixed cell for the elastic constants, 5 runs (9 atoms, 896 k-points, spin-polarised): from 14 min (2 steps) to 2.1 h (3 steps) on 16 vCPUs, summing to 4.7 h.", "Together these used 75 vCPU-hours."]}}